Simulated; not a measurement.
{"formula": "La3Y2Pd2", "space_group": "C2/m", "property": "magnetic moments under pressure", "method": {"name": "r²SCAN, from cells of slightly less and more volume with the shape and atoms relaxed, at 0 K", "program": "dft", "known_error": "In our tests of r²SCAN on three strongly magnetic metals, the net moment's fall with pressure was within 12% of the measured one in two of them, but three times too small in YFe₂, and in 29 crystals whose d ln m/d ln V was 1 or more, another meta-GGA found no magnetic order in half, and typically differed by a factor of two in the rest."}, "caution": "The crystal's structure or ground state is in some doubt; see the notes after the results.", "structure": {"cell": {"a": 12.487, "b": 3.959, "c": 8.924, "beta": 108.97}, "sites": [["La", "2a", 0, 0, 0], ["La", "4i", 0.1177, 0, 0.4341], ["Y", "4i", 0.3309, 0, 0.19], ["Pd", "4i", 0.335, 0, 0.8168]], "relaxed_in": "r²SCAN", "starting_structure": "a calculated one from the Alexandria database"}, "values": {"log_moment_slope_with_log_volume": 2.36, "hydrostatic_bulk_modulus_GPa": 39.3}, "ground_state": {"method": "r²SCAN", "program": "dft", "energy_above_hull_meV_per_atom": 49, "magnetic_order": "ferromagnetic"}, "notes_on_the_results": {"notes": ["With 2% less and more volume (steps of 0.02 in ln V), and the shape and atoms relaxed, in the same magnetic order, the pressure changes by +0.81 and −0.76 GPa, which is a bulk modulus of 39.3 GPa. Each 1% of volume changes a by 0.51%, b by 0.12% and c by 0.31%, and the angles too.", "The integral of the spin density's size, which is 0.21 μB per atom, changes by −4.97% when squeezed and by +4.46% when stretched, so d ln m/d ln V is 2.36. The net moment changes by −0.026 and +0.015 μB per formula unit.", "The remaining notes are on the crystal's structure and ground state.", "DFT often gives a metal weak moments that the real one lacks, so this one's may not be real."]}, "run_times": {"this_property": ["r²SCAN relaxation in a fixed cell, 7 runs (7 atoms, 480 k-points, spin-polarised): from 51 s (2 steps) to 5.2 min (5 steps) on 16 vCPUs, summing to 17 min."]}}